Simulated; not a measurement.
{"formula": "FeMoO4Cl", "space_group": "P4/nmm", "property": "shifts of the vibrations at Γ with pressure", "method": {"name": "harmonic modes at Γ, from force constants by displacements in r²SCAN+U+rVV10, in cells with 2% less and more volume, with the shape and atoms relaxed, in the same magnetic order", "program": "The DFT code, with our own scripts for the modes and their slopes", "known_error": "We haven't tested a magnet's slopes against measurement, but in 14 insulators without moments, half of 62 measured slopes, all under 10 cm⁻¹ per GPa, were met within 0.4."}, "notes": ["A Grüneisen parameter is −d ln ν/d ln V, and a slope is that times the frequency over the bulk modulus, both at zero pressure and 0 K.", "A line whose frequency is imaginary or zero is given no shift.", "In our tests, two codes' Grüneisen parameters differed by up to 0.15 for lines above 170 cm⁻¹, and mostly by up to 0.4 for those from 90 to 150, and none under 90 was compared. For a line near 90 cm⁻¹ that pressure softens fast, they were −5.9 and −4.4.", "Polar modes are taken at their transverse frequencies.", "The magnetic order lowers the symmetry, and so splits some lines. Their means are given.", "A negative frequency is an imaginary one.", "The remaining notes are on the crystal's structure and ground state.", "In our tests on oxides, the gap in r²SCAN with a U missed measured ones by 0.5 eV on average, and was about as often too wide as too narrow.", "r²SCAN+U+rVV10 can choose the wrong magnetic order, or give one to a crystal that really has none."], "caution": "Some of these results are doubtful; see the notes after them.", "structure": {"origin_choice": 2, "cell": {"a": 6.734, "c": 4.986}, "sites": [["Fe", "2c", 0.25, 0.25, 0.2571], ["Mo", "2a", 0.75, 0.25, 0], ["O", "8i", 0.25, 0.5385, 0.2085], ["Cl", "2c", 0.25, 0.25, 0.715]], "relaxed_in": "r²SCAN+U+rVV10 (U = 2.5 eV on Fe and 2.7 eV on Mo)", "starting_structure": "a measured one from the Crystallography Open Database"}, "values": {"highest_mode_slope_cm-1_per_GPa": null, "highest_mode_gruneisen_parameter": null, "least_gruneisen_parameter_of_modes_from_50_cm-1": null, "modes": [{"frequency_cm-1": -38, "symmetry": "A2g", "allowed_in": "neither Raman nor infrared", "gruneisen_parameter": null, "slope_cm-1_per_GPa": null, "kinetic_energy_and_motion": "O 100%"}, {"frequency_cm-1": 81, "symmetry": "B1g", "allowed_in": "Raman", "gruneisen_parameter": null, "slope_cm-1_per_GPa": null, "kinetic_energy_and_motion": "Mo 59%, O 41%"}, {"frequency_cm-1": 84, "symmetry": "Eg", "allowed_in": "Raman", "gruneisen_parameter": null, "slope_cm-1_per_GPa": null, "kinetic_energy_and_motion": "Cl 71%"}, {"frequency_cm-1": 99, "symmetry": "Eu", "allowed_in": "infrared", "gruneisen_parameter": null, "slope_cm-1_per_GPa": null, "kinetic_energy_and_motion": "Cl 84%"}, {"frequency_cm-1": 101, "symmetry": "Eg", "allowed_in": "Raman", "gruneisen_parameter": null, "slope_cm-1_per_GPa": null, "kinetic_energy_and_motion": "O 39%, Fe 31%, Cl 24%"}, {"frequency_cm-1": 127, "symmetry": "A1g", "allowed_in": "Raman", "gruneisen_parameter": null, "slope_cm-1_per_GPa": null, "kinetic_energy_and_motion": "Fe 84%, Cl 16%"}, {"frequency_cm-1": 140, "symmetry": "Eg", "allowed_in": "Raman", "gruneisen_parameter": null, "slope_cm-1_per_GPa": null, "kinetic_energy_and_motion": "O 50%, Mo 45%"}, {"frequency_cm-1": 154, "symmetry": "A2u", "allowed_in": "infrared", "gruneisen_parameter": null, "slope_cm-1_per_GPa": null, "kinetic_energy_and_motion": "Fe 68%, Mo 16%"}, {"frequency_cm-1": 170, "symmetry": "Eu", "allowed_in": "infrared", "gruneisen_parameter": null, "slope_cm-1_per_GPa": null, "kinetic_energy_and_motion": "O 65%, Fe 29%"}, {"frequency_cm-1": 240, "symmetry": "B1u", "allowed_in": "neither Raman nor infrared", "gruneisen_parameter": null, "slope_cm-1_per_GPa": null, "kinetic_energy_and_motion": "O 100%"}, {"frequency_cm-1": 259, "symmetry": "A1u", "allowed_in": "neither Raman nor infrared", "gruneisen_parameter": null, "slope_cm-1_per_GPa": null, "kinetic_energy_and_motion": "O 100%"}, {"frequency_cm-1": 264, "symmetry": "A1g", "allowed_in": "Raman", "gruneisen_parameter": null, "slope_cm-1_per_GPa": null, "kinetic_energy_and_motion": "Cl 73%"}, {"frequency_cm-1": 278, "symmetry": "A2u", "allowed_in": "infrared", "gruneisen_parameter": null, "slope_cm-1_per_GPa": null, "kinetic_energy_and_motion": "Cl 80%"}, {"frequency_cm-1": 286, "symmetry": "Eu", "allowed_in": "infrared", "gruneisen_parameter": null, "slope_cm-1_per_GPa": null, "kinetic_energy_and_motion": "O 84%"}, {"frequency_cm-1": 288, "symmetry": "Eg", "allowed_in": "Raman", "gruneisen_parameter": null, "slope_cm-1_per_GPa": null, "kinetic_energy_and_motion": "O 72%, Mo 16%"}, {"frequency_cm-1": 337, "symmetry": "Eu", "allowed_in": "infrared", "gruneisen_parameter": null, "slope_cm-1_per_GPa": null, "kinetic_energy_and_motion": "Fe 44%, O 42%"}, {"frequency_cm-1": 339, "symmetry": "B1g", "allowed_in": "Raman", "gruneisen_parameter": null, "slope_cm-1_per_GPa": null, "kinetic_energy_and_motion": "O 81%, Mo 19%"}, {"frequency_cm-1": 341, "symmetry": "Eg", "allowed_in": "Raman", "gruneisen_parameter": null, "slope_cm-1_per_GPa": null, "kinetic_energy_and_motion": "O 51%, Fe 42%"}, {"frequency_cm-1": 342, "symmetry": "B2u", "allowed_in": "neither Raman nor infrared", "gruneisen_parameter": null, "slope_cm-1_per_GPa": null, "kinetic_energy_and_motion": "O 100%"}, {"frequency_cm-1": 357, "symmetry": "B2g", "allowed_in": "Raman", "gruneisen_parameter": null, "slope_cm-1_per_GPa": null, "kinetic_energy_and_motion": "O 100%"}, {"frequency_cm-1": 384, "symmetry": "A1g", "allowed_in": "Raman", "gruneisen_parameter": null, "slope_cm-1_per_GPa": null, "kinetic_energy_and_motion": "O 88%"}, {"frequency_cm-1": 422, "symmetry": "A2u", "allowed_in": "infrared", "gruneisen_parameter": null, "slope_cm-1_per_GPa": null, "kinetic_energy_and_motion": "O 72%, Mo 22%"}, {"frequency_cm-1": 765, "symmetry": "B1g", "allowed_in": "Raman", "gruneisen_parameter": null, "slope_cm-1_per_GPa": null, "kinetic_energy_and_motion": "O 78%, Mo 22%; stretches Mo–O"}, {"frequency_cm-1": 812, "symmetry": "Eg", "allowed_in": "Raman", "gruneisen_parameter": null, "slope_cm-1_per_GPa": null, "kinetic_energy_and_motion": "O 80%, Mo 20%; stretches Mo–O"}, {"frequency_cm-1": 813, "symmetry": "Eu", "allowed_in": "infrared", "gruneisen_parameter": null, "slope_cm-1_per_GPa": null, "kinetic_energy_and_motion": "O 80%, Mo 20%; stretches Mo–O"}, {"frequency_cm-1": 949, "symmetry": "A2u", "allowed_in": "infrared", "gruneisen_parameter": null, "slope_cm-1_per_GPa": null, "kinetic_energy_and_motion": "O 86%; stretches Mo–O"}, {"frequency_cm-1": 961, "symmetry": "B2u", "allowed_in": "neither Raman nor infrared", "gruneisen_parameter": null, "slope_cm-1_per_GPa": null, "kinetic_energy_and_motion": "O 100%; stretches Mo–O"}, {"frequency_cm-1": 986, "symmetry": "A1g", "allowed_in": "Raman", "gruneisen_parameter": null, "slope_cm-1_per_GPa": null, "kinetic_energy_and_motion": "O 100%; stretches Mo–O"}], "bulk_modulus_GPa": 34, "percent_change_of_axes_for_1_percent_of_volume": {"a": 0.01, "c": 0.98}}, "ground_state": {"method": "r²SCAN+U+rVV10", "program": "dft", "energy_above_hull_meV_per_atom": 11, "magnetic_order": "antiferromagnetic"}, "notes_on_the_results": {"notes": ["The lines at 264 and 278 cm⁻¹ move too unevenly on the two sides to have a single slope. Squeezing and stretching give Grüneisen parameters of −0.29 and −2.11 at 264 cm⁻¹; 0.48 and −0.97 at 278 cm⁻¹. Any other figure for such a line is the mean of the two sides', and counts as no value.", "An imaginary frequency means that in r²SCAN+U+rVV10 the crystal would distort along that vibration. Moving the atoms along the vibration at 38i cm⁻¹ would lower the space group to P4/n.", "No shift counts as a value, since the structure is unstable as calculated.", "Its harmonic spectrum, by frozen waves, has a mode of 38i cm⁻¹ at Γ, so the crystal may distort at 0 K, and all of this is for the undistorted structure."]}, "run_times": {"this_property": ["r²SCAN+U+rVV10 relaxation in a fixed cell, 8 runs (28 atoms, 96 k-points, spin-polarised): from 49 s to 1.9 min (both of those: 4 steps) on 16 vCPUs, summing to 10 min.", "r²SCAN+U+rVV10 finite-difference Γ-point phonons with their ground state, 3 runs (28 atoms, 32 k-points, spin-polarised): 3.6 to 10 min each on 16 vCPUs, summing to 22 min.", "Together these used 8.6 vCPU-hours."]}}